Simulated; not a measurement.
{"formula": "IrCl4F6", "space_group": "P2_1/c", "property": "Mössbauer parameters", "of": {"nucleus": "193Ir"}, "method": {"name": "r²SCAN+rVV10", "program": "dft", "known_error": "These runs use the DFT code's usual PAW data, as the ground state did."}, "notes": ["The hyperfine field rests on the calculated magnetic order, leaves out its orbital and dipolar parts, which can be as large, and isn't given as a value. It has hardly been tested at this nucleus, and may be several times off.", "Spin–orbit coupling is left out, which can move the gradients at and beside Ir. In our tests it moved some heavy elements' by next to nothing, and Bi's in Bi₂Se₃ by over half.", "The gradients are those of the magnetic state, whose order, uneven filling of the orbitals or slight distortion can give a site a gradient or an asymmetry that the structure's symmetry forbids.", "The gradient at Ir depends on how its open d shell is filled, which spin–orbit coupling, left out here, can change. In our tests on four salts of Fe with nearly degenerate d orbitals, the splittings were mostly 1.6 to 3 times too large.", "The line was fitted to shifts from −2.26 to +0.26 mm/s, so one outside that range may be further off.", "The remaining notes are on the crystal's structure and ground state.", "The crystal's molecules are separate and have unpaired electrons, so the run could miss a gap that needs those to stay on their own molecules, or the molecules to distort or pair up.", "Without a U, r²SCAN+rVV10 can turn an insulating oxide or halide with moments into a metal.", "The magnetic orders were compared without spin–orbit coupling, which is strong on Ir, and can change which is lowest.", "r²SCAN+rVV10 can give a metal moments that are too large, or that the real one lacks, and can choose the wrong order."], "caution": "The crystal's structure or ground state is in some doubt; see the notes after the results.", "structure": {"cell": {"a": 4.992, "b": 11.003, "c": 7.298, "beta": 95.97}, "sites": [["Ir", "2a", 0, 0, 0], ["Cl", "4e", 0.2052, 0.1447, 0.5361], ["Cl", "4e", 0.4774, 0.6518, 0.1048], ["F", "4e", 0.1113, 0.628, 0.3594], ["F", "4e", 0.1704, 0.573, 0.7108], ["F", "4e", 0.3101, 0.0864, 0.9664]], "relaxed_in": "r²SCAN+rVV10", "starting_structure": "a calculated one from the Materials Project"}, "values": {"sites": {"Ir": {"isomer_shift_mm_per_s": 0.3, "quadrupole_splitting_mm_per_s": -1.04, "Vzz_1e21_V_per_m2": -6.56, "asymmetry": 0.42, "Vzz_axis": "at 20° to its shortest bond (to F)", "contact_hyperfine_field_T": null}}}, "ground_state": {"method": "r²SCAN+rVV10", "program": "dft", "energy_above_hull_meV_per_atom": 3, "magnetic_order": "ferromagnetic", "kind_of_order_is_decided_in_this_method": false}, "notes_on_the_results": {"notes": ["The parameters are for atoms at rest. Velocities are for the γ ray of 73 keV. The splitting has the sign of eQVzz, for the ground level's tabulated quadrupole moment Q of +751 mb (Stone, IAEA, INDC(NDS)-0833, 2021).", "At Ir the calculation gives a contact hyperfine field of −99.1 T, counted as positive along the crystal's net spin moment.", "By Löwdin's projections in the DFT code, Ir's d orbitals hold 6.24 electrons, and dxy + dx²−y² − (dxz + dyz)/2 − dz² is −0.04, with z along the axis of Vzz. These counts move charge from anions to cations, so they compare only between sites with like neighbours, and to about 0.03 electron. A positive imbalance makes Vzz more positive, but uneven p orbitals, which aren't counted, often outweigh it.", "The isomer shift is against Ir metal, from the density at the nucleus by a straight line that is fitted to the measured shifts of 7 sites. So few sites make the known error itself unsure, and five of them are complex ions, which we calculated in salts of our own choice.", "The remaining notes are on the crystal's structure and ground state.", "The magnetic order is undecided, since the lowest states are too close to rank with confidence.", "Spin–orbit coupling takes the ground state's density of states at the Fermi level from 0.30 to 0.53 per eV per atom. So large a change may come from a sharp peak, and is then unreliable."]}, "run_times": {"this_property": ["r²SCAN+rVV10 single point with electric field gradients (22 atoms, 480 k-points, spin-polarised): 76 s on 16 vCPUs (Intel Xeon).", "r²SCAN+rVV10 single point with electric field gradients on a coarser k-mesh as a check (22 atoms, 240 k-points, spin-polarised): 84 s on 16 vCPUs (Intel Xeon).", "r²SCAN+rVV10 single point (22 atoms, 288 k-points, spin-polarised): 1.9 min on 16 vCPUs (AMD EPYC).", "Together these used 72 vCPU-minutes."]}}